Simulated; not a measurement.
{"formula": "Y5MgCu4", "space_group": "P4/mmm", "property": "electric field gradients and quadrupole couplings", "method": {"name": "r²SCAN", "program": "dft", "known_error": "In our tests on 74 crystals, 83 quadrupole couplings of various elements lay typically 10% from the measured ones, and within 25% four times in five, though small ones can be far off."}, "notes": ["The gradients are for atoms at rest. Vzz is the tensor's principal value of largest size. A coupling is the size of eQVzz/h, for the isotope's tabulated quadrupole moment Q (Stone, IAEA, INDC(NDS)-0833, 2021). A site's number counts its element's sites in the structure's order."], "caution": "Some of these results are doubtful; see the notes after them.", "values": {"sites": {"Y1": {"Vzz_1e21_V_per_m2": 0.08, "asymmetry": 0.0}, "Y2": {"Vzz_1e21_V_per_m2": -0.6, "asymmetry": 0.0}, "Y3": {"Vzz_1e21_V_per_m2": -0.13, "asymmetry": 0.0}, "Mg": {"Vzz_1e21_V_per_m2": -0.54, "asymmetry": 0.0, "isotope": "25Mg", "quadrupole_coupling_size_MHz": 2.58, "highest_NQR_line_MHz": 0.773}, "Cu1": {"Vzz_1e21_V_per_m2": 0.11, "asymmetry": 0.0, "Vzz_axis": "along c", "isotope": "63Cu", "quadrupole_coupling_size_MHz": 0.598, "highest_NQR_line_MHz": 0.299}, "Cu2": {"Vzz_1e21_V_per_m2": -0.05, "asymmetry": 0.0, "Vzz_axis": "along c", "isotope": "63Cu", "quadrupole_coupling_size_MHz": 0.256, "highest_NQR_line_MHz": 0.128}}}, "structure": {"cell": {"a": 3.478, "c": 18.374}, "sites": [["Y", "1a", 0, 0, 0], ["Y", "2g", 0, 0, 0.1879], ["Y", "2g", 0, 0, 0.3737], ["Mg", "1d", 0.5, 0.5, 0.5], ["Cu", "2h", 0.5, 0.5, 0.0935], ["Cu", "2h", 0.5, 0.5, 0.2845]], "relaxed_in": "r²SCAN", "starting_structure": "a calculated one from the Alexandria database"}, "ground_state": {"method": "r²SCAN", "program": "dft", "energy_above_hull_meV_per_atom": 22, "magnetic_order": "none"}, "notes_on_the_results": {"notes": ["At Cu1, a coarser mesh of k-points changes the gradient by 9%.", "At Cu2, a coarser mesh of k-points changes the gradient by 39%.", "By Löwdin's projections, Cu1's d orbitals hold 9.70 electrons, and dxy + dx²−y² − (dxz + dyz)/2 − dz² is 0.00, with z along the axis of Vzz; Cu2's d orbitals hold 9.70 electrons, and dxy + dx²−y² − (dxz + dyz)/2 − dz² is 0.00, with z along the axis of Vzz. These counts move charge from anions to cations, so they compare only between sites with like neighbours, and to about 0.03 electron. A positive imbalance makes Vzz more positive, but uneven p orbitals, which aren't counted, often outweigh it.", "At Y1, Y2, Y3 and Mg, a coarser mesh of k-points may change the gradient by up to a quarter, or by 0.04 × 10²¹ V/m² where it is small."]}, "run_times": {"this_property": ["r²SCAN single point with electric field gradients, 2 runs (10 atoms): 12 s (900 k-points) and 16 s (1,734 k-points) on 16 vCPUs (AMD EPYC).", "r²SCAN single point (10 atoms, 392 k-points): 34 s on 4 vCPUs (AMD EPYC).", "Together these used 9.7 vCPU-minutes."]}}